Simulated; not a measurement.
{"formula": "Cr2MoO8", "space_group": "Cmm2", "property": "altermagnetism and spin splitting", "method": {"name": "r²SCAN+U+rVV10 (U = 1 eV on Cr and 2.7 eV on Mo)", "program": "dft", "known_error": "Its classing of a given order agreed with a second analysis for all 137 antiferromagnets in our tests, so it is as sure as the calculated order and structure."}, "notes": ["The remaining notes are on the crystal's structure and ground state.", "In our tests on oxides, the gap in r²SCAN with a U missed measured ones by 0.5 eV on average, and was about as often too wide as too narrow.", "r²SCAN+U+rVV10 can choose the wrong magnetic order, or give one to a crystal that really has none."], "caution": "The crystal's structure or ground state is in some doubt; see the notes after the results.", "structure": {"cell": {"a": 3.636, "b": 18.58, "c": 4.253}, "sites": [["Cr", "4e", 0, 0.1899, 0], ["Mo", "2a", 0, 0, 0.0661], ["O", "2a", 0, 0, 0.6685], ["O", "2b", 0, 0.5, 0.1741], ["O", "4e", 0, 0.101, 0.137], ["O", "4e", 0, 0.1872, 0.6364], ["O", "4e", 0, 0.2908, 0.0957]], "relaxed_in": "r²SCAN+U+rVV10 (U = 1 eV on Cr and 2.7 eV on Mo)", "starting_structure": "a calculated one from the Alexandria database"}, "values": {"is_altermagnet": false, "largest_spin_moment_within_a_sphere_μB": 0.78, "best_other_order_less_best_altermagnet_meV_per_magnetic_atom": -8.1}, "ground_state": {"method": "r²SCAN+U+rVV10", "program": "dft", "energy_above_hull_meV_per_atom": 122, "magnetic_order": "antiferromagnetic"}, "notes_on_the_results": {"notes": ["In the calculated order, spins are parallel out to 5.89 Å, and opposed in all of the Cr–Cr pairs at 7.06 Å and in none at 7.27 Å. The real crystal's pattern can be another.", "It isn't an altermagnet, since a translation takes one spin's atoms to the other's, which makes the two spins' bands the same at every k-point. Of the orders that were searched, the best altermagnet lies 8.1 meV per Cr higher. That compares the best order of each sort on the structure and k-points of the search's rougher runs, and so leaves out what each gains by relaxing.", "The remaining notes are on the crystal's structure and ground state.", "Another structure of this formula, one from Alexandria in space group Cm, lies 25 meV per atom below the crystal."]}}